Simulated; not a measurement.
{"fragment": "SiH3Cl", "formula": "SiH3Cl", "covered_by": "Si*, 18 in the cell, or 16.1 a nm²", "face": "CoSi₂(111)", "about": "Part of a network of reactions for the thermal atomic layer deposition of CoSi2 on itself. The slab was cut from the crystal at rev-vdW-DF2's lattice (a = 5.349 Å), and is 10.7 Å thick, with its lowest 50% of atoms held and Si outermost. In rev-vdW-DF2 it had the lowest surface energy of 18 endings of 9 low-index faces that aren't polar, each in its smallest cell, at chemical potentials midway between those of the film's equilibria with its two neighbouring solids. In rev-vdW-DF2's tests of this slab with Cl, CO and an adatom, a finer k-mesh than the energies' moved an energy of adsorption by up to 0.02 eV (1.6%), a wider cell (where the site was the same) by 0.01 eV (1.2%), and more held layers by 0.09 eV (7.5%), where the percentages are of those energies' mean size.", "method": "Plane-wave PAW DFT in our DFT code. rev-vdW-DF2 made the structures and vibrations, from starts that learned potentials proposed, and r²SCAN+rVV10, optB88-vdW and RPBE are single points on those structures. optB88-vdW is close kin to rev-vdW-DF2, so their agreement shows little. RPBE has no dispersion, so it binds large fragments too weakly, to the slab and to each other. A star marks what is adsorbed. Energies are electronic, with no zero-point energy unless they say so. PET-MAD ran with D3 dispersion. The slab is Co36Si72, with its lowest 54 atoms held, in a cell of 1.12 nm² by 32.5 Å, with a dipole correction. Its k-mesh is 2×2 shifted for structures and 3×3 shifted for energies, which are extrapolated from a Gaussian smearing of 0.2 eV. Each energy had a search for lower electronic states. rev-vdW-DF2's also tested for a magnet, and the other methods have spin only where it found one. In a bond or a structure the slab's atoms are marked (s) and the layer's (l), and z is from the slab's highest atom under the layer alone. Atoms count as bonded within 1.22 times the sum of their covalent radii plus 0.1 Å, and hollows of different stacking aren't told apart. Wavenumbers are with the slab held still, so by the reduced mass the stretch of a bond to one of its atoms is too low, by up to about half where that atom is much the lighter. The layer is held still too, so the stretch of a heavy atom's bond to one of its light atoms can be several times too low. The layer serves as the surface. Its atoms stay near their places in the lowest arrangement found in which all touch the slab, and none of the slab's moves by over about 1.8 Å. Each energy is taken against that layer alone. Whatever the equation names is added to the whole layer. Whether such a layer would form, or last at a process's temperature, isn't tested here.", "the_layer_alone_in_rev-vdW-DF2": {"copies_by_their_bonds": {"Si to 1 Si": 9, "Si to 1 Co and 3 Si": 9}, "contacts_of_bonding_length_between_copies": {"Si–Si": 27}}, "known_errors": ["Against 9 binding energies of H, O and small molecules on Ru, Rh and Ir, derived from measurements, the mean absolute error was 0.33 eV (29% of the mean size) in rev-vdW-DF2, 0.49 (43%) in r²SCAN+rVV10, 0.33 (29%) in optB88-vdW and 0.29 (25%) in RPBE. In rev-vdW-DF2, all of them were too strong. RPBE's error is mostly that of NH₃ and two alkanes, which it binds too weakly or not at all. In rev-vdW-DF2, 7 differences between them of over 0.2 eV (0.61 on average) were 25% off, and 100% had the right sign. So rev-vdW-DF2 missed our pass mark (0.2 eV and 25%, with differences under 50% off and 85% right in sign). Trends between faces are barely tested. No measured case had a halogen, a precursor or a large ligand, or was on Mo or a compound.", "That check is of clean faces. Among spectators only two values were checked, water's binding among O on Ru and CO's barrier to burning among O on Rh (with 0.44 of a layer, against the measured 0.5), and the mean absolute error was 0.18 eV (20% of the mean size) in rev-vdW-DF2, 0.33 (37%) in r²SCAN+rVV10, 0.18 (21%) in optB88-vdW and 0.27 (30%) in RPBE. These are too few for a pass.", "A lower arrangement may exist. A fragment that is no step's reactant has seldom had such a start.", "Of 161 random states and tops on covered faces, a search twice as long from another seed found one lower by over 0.1 eV for 29 (18%), by 1.12 eV at most, and only a higher one for 25. It found one for 1 of the 2 that had none.", "In 14 random cases with no spin in the narrower cells, VASP's r²SCAN+rVV10 gave the saddles' heights over their two ends within 0.008 eV of this program's on average (1.0% of their mean size), and 0.04 eV at worst."], "search": "The learned potential PET-MAD relaxed 40 starts, and then 16 changes to the lowest. The starts brought the free molecule down onto the layer, so a lower form may lie behind a barrier. Another learned potential relaxed the lowest again, with more starts. DFT relaxed 5 of the proposed structures.", "reaction": "SiH3Cl(g) → SiH3Cl*", "its_energy_eV": {"covered": {"rev-vdW-DF2": -0.27, "r²SCAN+rVV10": -0.28, "optB88-vdW": -0.33, "RPBE": 0.15, "range": "0.48 eV, 186% of their mean size (0.06 eV without RPBE)", "signs": "differ, but only by RPBE's"}, "clean": {"rev-vdW-DF2": -0.29, "r²SCAN+rVV10": -0.29, "optB88-vdW": -0.36, "RPBE": 0.14}}, "rise_from_the_clean_face_eV": {"rev-vdW-DF2": 0.02, "r²SCAN+rVV10": 0.02, "optB88-vdW": 0.03, "RPBE": 0.01, "range": "0.02 eV, of values near zero (0.01 eV without RPBE)", "signs": "too near zero to tell"}, "in_rev-vdW-DF2": {"bonded": "no bond to the slab", "bonded_on_the_clean_face": "no bond to the slab", "bonds_to_the_slab_Å": "none, and the nearest contact is 3.35 Å", "own_bonds_Å": {"Si1–H2": 1.49, "Si1–H3": 1.49, "Si1–H4": 1.49, "Si1–Cl5": 2.08}, "bader_charge_e": -0.03, "bader_charges_e": {"Si1": 2.68, "H2": -0.64, "H3": -0.65, "H4": -0.65, "Cl5": -0.77}, "work_function_eV": {"the_layer_alone": 5.13, "with_it": 4.98}, "wavenumbers_cm-1": "19 27 43 45 59 101 511 629 631 898 909 914 2164 2178 2191", "structure_Å": "Si1 0.00 0.00 6.12; H2 0.21 0.12 7.58; H3 -0.11 1.34 5.48; H4 1.10 -0.78 5.49; Cl5 -1.78 -1.02 5.80"}, "run_times": ["a search for a fragment's layers with the learned potential PET-MAD (134 atoms): 4,875 s on 16 vCPUs (AMD EPYC).", "anneals by molecular dynamics, and relaxations with a learned potential, and not DFT (126 atoms): 145 s on one shared H100.", "relaxations with a learned potential, and not DFT, 2 runs (126 to 131 atoms): 2 to 9 s each on one shared H100.", "rev-vdW-DF2 relaxation of a slab in our DFT code, 7 runs (126 to 131 atoms): 55 to 557 s each on 16 vCPUs (AMD EPYC, Intel Xeon).", "rev-vdW-DF2 single point on a slab in our DFT code, with a search for lower electronic states, 4 runs (126 to 131 atoms): 41 to 1,165 s each on 16 vCPUs (AMD EPYC, Intel Xeon).", "a search for a fragment's poses with the learned potential PET-MAD (131 atoms): 351 s on 16 vCPUs (AMD EPYC).", "r²SCAN+rVV10 single point on a slab in our DFT code, with a search for lower electronic states, 2 runs (126 to 131 atoms): 258 to 1,128 s each on 16 vCPUs (AMD EPYC, Intel Xeon).", "optB88-vdW single point on a slab in our DFT code, with a search for lower electronic states, 2 runs (126 to 131 atoms): 83 to 117 s each on 16 vCPUs (AMD EPYC).", "RPBE single point on a slab in our DFT code, with a search for lower electronic states, 2 runs (126 to 131 atoms): 66 to 68 s each on 16 vCPUs (AMD EPYC).", "rev-vdW-DF2 force constants of an adsorbate by finite differences in our DFT code (131 atoms): 859 s on 16 vCPUs (Intel Xeon)."]}